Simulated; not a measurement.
{"material": "AlN with Sc on 25% of the cation sites, with the dopants filling whole columns along c, stress-free", "series": ["AlN with 12 Sc on cation sites, in a cell of 48 formula units, stress-free: the dopants' arrangement changes", "AlN with n Sc on cation sites, in a cell of 48 formula units, with the dopants filling whole columns along c, stress-free: the number n changes", "AlN with 12 X on cation sites, in a cell of 48 formula units, with the dopants filling whole columns along c, stress-free: the element X changes"], "method": "Plane-wave PAW DFT in our DFT code, with static nuclei, in a neutral periodic cell of 48 formula units, Al36Sc12N48. Structures were searched with the learned potential PET-MAD, which also proposed the steps, and relaxed on r²SCAN+rVV10's forces at the k-point (¼, ¼, ¼). Values in r²SCAN, PBEsol and LDA are each relaxed again in that functional, on its own lattice, and HSE06's are single points on the r²SCAN+rVV10 structures. Energies, gaps and charges are taken on four k-points that include Γ, after a search for lower electronic states, which also tries spin in the main method, and in the others if the gap is narrow. A gap is between the last filled and the first empty level there, a defect's included. The smooth cutoff is centred at 570 eV, or 510 eV in HSE06. The cell's size and c/a are free, and it keeps its hexagonal shape. Coordinations are Hoppe's effective ones, with their weighted bond lengths. The dopants' and vacancies' sites aren't searched again in the reversed state, so it can differ in energy. Uniform reversal is a climbing elastic band on which the columns of atoms along c are held in step. The atoms are otherwise free. A barrier is its top over the starting state. That top wasn't tested for a second unstable direction, so a lower way may lie beside it. The polarisation is half the charge that a reversal moves along c, by Berry phases. Those phases, and the images' and the reversed state's energies, are at (¼, ¼, ¼). The steepest slope is the field along c at which the band's own path would run downhill throughout. Nothing is relaxed in a field, so it only estimates the intrinsic coercive field. Real films switch by nuclei and moving walls, at lower fields. The free path holds no atoms, and its barrier depends on the cell's size. It was searched with PET-MAD, on which its way between the saddles rests. The other methods have only the saddle that is highest in the main one.", "known_errors": ["The checks against measurements give mean differences, for r²SCAN+rVV10 unless another method is named. Our marks were set beforehand. A value's is in brackets, and changes between compositions or stresses have to be within 50% of their size, with 80% going the right way.", "The polarisation, against the remanent one of AlScN, AlBN, AlYN, AlGdN, GaScN and ZnMgO films: 7% off on 15 values (mark 10%); the changes are 37% off; 6 of 6 go the right way. This met our marks.", "The steepest slope of a uniform reversal's energy against its polarisation, in stress-free cells, against alloy films' coercive fields: 4.0 times as large on 9 values (mark 50%). This missed our marks. In clamped AlScN it's 6 times. Films switch by nuclei and moving walls.", "That slope's relative changes, against those of coercive fields: the changes are 39% off; 12 of 14 go the right way. This met our marks.", "Barriers have no measured values. Other dopants weren't checked, nor the effects of vacancies.", "VASP's r²SCAN+rVV10 differs by 1% on 6 barriers (of 228 meV per formula unit on average).", "In undoped crystals, on 24 barriers (of 409 meV per formula unit on average), the differences from the RPA are 3% for r²SCAN+rVV10, 4% for r²SCAN, 8% for PBEsol, 4% for LDA and 2% for HSE06.", "The free path is searched twice, the second time harder, and the lower sound one is kept. ", "Our DFT code warns that the Berry phases' mesh is coarse, but 2×2×4 k-points changed 7 polarisations by 0.2% at most.", "Another quasi-random arrangement of the dopants changed 12 uniform barriers by 4% on average, and 19 meV per formula unit at most."], "starting_state": {"r²SCAN+rVV10": {"a_A": 3.22, "c_A": 4.999, "c_over_a": 1.553, "mean_u": 0.3909, "least_and_most_buckling_of_a_column_A": [0.33, 0.63], "volume_per_cation_site_A3": 22.44, "by_element": {"Al": {"coordination": 4.0, "bond_A": 1.9, "bader_charge_e": 2.5}, "Sc": {"coordination": 4.0, "bond_A": 2.074, "bader_charge_e": 1.89}, "N": {"coordination": 3.8, "bond_A": 1.929, "bader_charge_e": -2.34}}}, "gap_eV": {"r²SCAN+rVV10": 3.85, "HSE06": 4.76}}, "uniform_reversal": {"by the layered hexagonal structure": {"motion": "Each buckled layer flattens, and buckles the other way.", "barrier_meV_per_formula_unit": {"r²SCAN+rVV10": 137.1, "r²SCAN": 147.5, "PBEsol": 100.3, "LDA": 94.9, "HSE06": 132.9}, "polarisation_uC_per_cm2": {"r²SCAN+rVV10": 116.6, "r²SCAN": 116.8, "PBEsol": 115.4, "LDA": 116.5}, "steepest_slope_as_a_field_there_and_back_MV_per_cm": {"r²SCAN+rVV10": [20.1, 20.1], "r²SCAN": [21.5, 21.2], "PBEsol": [15.8, 15.8], "LDA": [15.6, 15.5]}, "reversed_state's_energy_meV_per_formula_unit": {"r²SCAN+rVV10": 0.0, "r²SCAN": 0.0, "PBEsol": 0.0, "LDA": 0.0}, "r²SCAN+rVV10": {"anions'_mean_travel_against_the_cations_A": 1.091, "effective_charge_of_an_anion_over_that_travel_e": -2.99, "images": {"charge_switched_uC_per_cm2": [0.0, 7.4, 16.9, 29.8, 48.8, 75.7, 118.0, 156.9, 184.1, 203.4, 216.3, 225.7, 233.1], "energy_meV_per_formula_unit": [0.0, 10.3, 35.9, 71.0, 109.0, 133.5, 136.4, 133.7, 109.3, 70.9, 35.9, 10.3, 0.0], "largest_force_left_eV_per_A": 0.05}}, "top": {"r²SCAN+rVV10": {"a_A": 3.384, "c_A": 4.282, "c_over_a": 1.266, "mean_u": 0.5012, "least_and_most_buckling_of_a_column_A": [-0.01, 0.0], "volume_per_cation_site_A3": 21.23, "by_element": {"Al": {"coordination": 4.5, "bond_A": 1.964, "bader_charge_e": 2.51}, "Sc": {"coordination": 4.9, "bond_A": 2.098, "bader_charge_e": 1.89}, "N": {"coordination": 4.5, "bond_A": 1.993, "bader_charge_e": -2.36}}}, "gap_eV": {"r²SCAN+rVV10": 1.81, "HSE06": 2.66}}}}, "lowest_free_path_found": {"search": "PET-MAD relaxed 10 paths, towards 1 reversed state. The one that was kept, by its r²SCAN+rVV10 top, began as the route by the layered hexagonal structure, taken by single columns. It has 17 high summits in PET-MAD, of which r²SCAN+rVV10 refined 1.", "barrier_meV_per_formula_unit": {"r²SCAN+rVV10": 76.3, "r²SCAN": 74.1, "PBEsol": 73.3, "LDA": 75.7, "HSE06": 73.4}, "r²SCAN+rVV10": {"barrier_eV_per_cell": 3.66, "barrier_over_the_lowest_uniform_one": 0.56, "columns_at_the_top": {"under a fifth of the way": 9, "on their way": 2, "over four fifths of the way": 13}}, "top": {"r²SCAN+rVV10": {"a_A": 3.239, "c_A": 4.993, "c_over_a": 1.541, "mean_u": 0.5174, "least_and_most_buckling_of_a_column_A": [-0.63, 0.62], "volume_per_cation_site_A3": 22.69, "by_element": {"Al": {"coordination": 3.9, "bond_A": 1.895, "bader_charge_e": 2.5}, "Sc": {"coordination": 3.8, "bond_A": 2.073, "bader_charge_e": 1.89}, "N": {"coordination": 3.7, "bond_A": 1.923, "bader_charge_e": -2.35}}}, "gap_eV": {"r²SCAN+rVV10": 3.11, "HSE06": 3.97}}}, "changes": {"from": "AlN with Sc on 25% of the cation sites, stress-free", "the barrier to uniform reversal by the layered hexagonal structure, in meV per formula unit": {"r²SCAN+rVV10": 19.7, "r²SCAN": 20.7, "PBEsol": 14.9, "LDA": 15.1, "HSE06": 17.6, "methods_agree_on_the_sign": "yes"}, "the barrier on the lowest free path found, in meV per formula unit": {"r²SCAN+rVV10": 1.1, "r²SCAN": 0.9, "PBEsol": 1.9, "LDA": 2.3, "HSE06": 1.1, "methods_agree_on_the_sign": "too close to tell"}, "the polarisation that reverses by the layered hexagonal structure, in μC/cm²": {"r²SCAN+rVV10": -0.3, "r²SCAN": -0.5, "PBEsol": -0.2, "LDA": -0.1, "methods_agree_on_the_sign": "too close to tell"}}, "r²SCAN+rVV10_structure_at_the_top_by_the_layered_hexagonal_structure": {"cell_A": [[10.151, 0.0, 0.0], [0.0, 11.721, 0.0], [0.0, 0.0, 8.565]], "fractional_positions": {"Al": "0.9951 0.0015 0.9724; 0.1595 0.2495 0.9724; 0.9994 0.1630 0.2224; 0.1601 0.4130 0.2223; 0.9951 0.0015 0.4724; 0.1595 0.2495 0.4724; 0.9994 0.1630 0.7224; 0.1601 0.4130 0.7223; 0.9999 0.5039 0.9724; 0.1577 0.7561 0.9723; 0.0018 0.6711 0.2224; 0.1575 0.9208 0.2223; 0.9999 0.5039 0.4724; 0.1577 0.7561 0.4723; 0.0018 0.6711 0.7224; 0.1575 0.9208 0.7223; 0.5046 0.2395 0.9724; 0.3283 0.1686 0.2224; 0.5046 0.2395 0.4724; 0.3283 0.1686 0.7224; 0.5025 0.7580 0.9724; 0.5039 0.9248 0.2224; 0.5025 0.7580 0.4724; 0.5039 0.9248 0.7224; 0.6732 0.9972 0.9724; 0.8330 0.2425 0.9724; 0.6696 0.1562 0.2224; 0.6732 0.9972 0.4724; 0.8330 0.2425 0.4724; 0.6696 0.1562 0.7224; 0.6717 0.4988 0.9724; 0.8399 0.7548 0.9724; 0.8376 0.9195 0.2224; 0.6717 0.4988 0.4724; 0.8399 0.7548 0.4724; 0.8376 0.9195 0.7224", "Sc": "0.3301 0.0013 0.9725; 0.5049 0.4040 0.2225; 0.3301 0.0013 0.4725; 0.5049 0.4040 0.7225; 0.3285 0.4955 0.9725; 0.3283 0.6755 0.2225; 0.3285 0.4955 0.4725; 0.3283 0.6755 0.7225; 0.8413 0.4112 0.2225; 0.8413 0.4112 0.7225; 0.6713 0.6738 0.2225; 0.6713 0.6738 0.7225", "N": "0.9978 0.0029 0.2230; 0.1611 0.2485 0.2230; 0.9989 0.1643 0.4730; 0.1502 0.4099 0.4730; 0.9978 0.0029 0.7230; 0.1611 0.2485 0.7230; 0.9989 0.1643 0.9730; 0.1502 0.4099 0.9730; 0.0111 0.5098 0.2231; 0.1533 0.7613 0.2230; 0.9994 0.6673 0.4730; 0.1511 0.9160 0.4730; 0.0111 0.5098 0.7231; 0.1533 0.7613 0.7230; 0.9994 0.6673 0.9730; 0.1511 0.9160 0.9730; 0.3284 0.0019 0.2229; 0.5023 0.2272 0.2231; 0.3291 0.1800 0.4731; 0.5139 0.4053 0.4729; 0.3284 0.0019 0.7229; 0.5023 0.2272 0.7231; 0.3291 0.1800 0.9731; 0.5139 0.4053 0.9729; 0.3243 0.4920 0.2229; 0.5000 0.7666 0.2231; 0.3307 0.6801 0.4729; 0.5117 0.9190 0.4731; 0.3243 0.4920 0.7229; 0.5000 0.7666 0.7231; 0.3307 0.6801 0.9729; 0.5117 0.9190 0.9731; 0.6720 0.9960 0.2231; 0.8327 0.2340 0.2230; 0.6698 0.1603 0.4731; 0.8370 0.4131 0.4729; 0.6720 0.9960 0.7231; 0.8327 0.2340 0.7230; 0.6698 0.1603 0.9731; 0.8370 0.4131 0.9729; 0.6708 0.5002 0.2231; 0.8478 0.7595 0.2231; 0.6696 0.6691 0.4729; 0.8354 0.9178 0.4731; 0.6708 0.5002 0.7231; 0.8478 0.7595 0.7231; 0.6696 0.6691 0.9729; 0.8354 0.9178 0.9731"}}, "run_times": ["one route's r²SCAN+rVV10 relaxations and elastic bands in our DFT code, with starts and steps from PET-MAD (96 atoms): 992 s on 8 vCPUs (Intel Xeon).", "a search for paths with PET-MAD, and its r²SCAN+rVV10 saddles in our DFT code, 2 runs (96 atoms): 1,873 to 3,744 s each on 16 vCPUs (AMD EPYC).", "r²SCAN+rVV10 single points in our DFT code, with a search for lower electronic states and Bader charges (96 atoms): 244 s on 16 vCPUs (AMD EPYC 9R45).", "the phases, bands and saddle relaxed again in r²SCAN, in our DFT code, with steps from PET-MAD (96 atoms): 887 s on 8 vCPUs (AMD EPYC).", "r²SCAN single points in our DFT code, with a search for lower electronic states (96 atoms): 143 s on 16 vCPUs (AMD EPYC).", "the phases, bands and saddle relaxed again in PBEsol, in our DFT code, with steps from PET-MAD (96 atoms): 440 s on 8 vCPUs (AMD EPYC).", "PBEsol single points in our DFT code, with a search for lower electronic states (96 atoms): 80 s on 16 vCPUs (Intel Xeon).", "the phases, bands and saddle relaxed again in LDA, in our DFT code, with steps from PET-MAD (96 atoms): 456 s on 8 vCPUs (Intel Xeon).", "LDA single points in our DFT code, with a search for lower electronic states (96 atoms): 62 s on 16 vCPUs (Intel Xeon).", "HSE06 single points in our DFT code, with a search for lower electronic states (96 atoms): 33 s on one H100.", "r²SCAN+rVV10 single points in our DFT code, with a search for lower electronic states and Berry phases (96 atoms): 302 s on 16 vCPUs (Intel Xeon 6975P-C).", "r²SCAN single points in our DFT code, with a search for lower electronic states and Berry phases (96 atoms): 375 s on 16 vCPUs (Intel Xeon).", "PBEsol single points in our DFT code, with a search for lower electronic states and Berry phases (96 atoms): 94 s on 16 vCPUs (Intel Xeon).", "LDA single points in our DFT code, with a search for lower electronic states and Berry phases (96 atoms): 121 s on 16 vCPUs (AMD EPYC)."]}